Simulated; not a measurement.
{"material": "amorphous Zr₀.₆Tm₀.₄O₁.₅₄N₀.₁₇ on Si", "family": "amorphous insulators on silicon, germanium and other cubic channels", "design": {"channel": "Si", "host": "Zr", "guest": "Tm", "share": 0.4, "nitrogen": 0.1}, "what": "one cell of amorphous Zr₀.₆Tm₀.₄O₁.₅₄N₀.₁₇", "formula": "Tm14Zr21N6O54", "method": "Quenched from the melt with the learned potential PET-MAD, which also gave the vibrations, and relaxed with its cell in r²SCAN (our DFT code). The gap with vibrations is from one snapshot, so its difference from the gap at rest is noisy. A gap is at Γ. It passes over one filled level for every 20 anions, and up to as many empty ones that are spread over fewer than ten atoms. The optical permittivity is from r²SCAN in VASP.", "check_against_measurements": {"summary": "This method failed its check, against internal photoemission from one group on 12 channels and photoemission from seven groups on silicon. Between channels, a change in the insulator's conduction edge over the channel's valence edge was 0.68 eV off (root mean square), where 0.5 was allowed and predicting no change gives 0.70. A change of insulator was 0.69 eV off for electrons, against 0.64, and 0.87 for holes, against 0.92. Without silica, both were about twice as far off as predicting no change. Against internal photoemission, the conduction edges of insulators other than silica lay 0.5 eV too low on silicon, on average, and 0.5 eV too high on germanium. Barriers for holes were 0.7 eV too high on average, and Al₂O₃'s and HfO₂'s on silicon 0.9 to 2.3 eV too high. Nine of the alloy channels weren't compared, SiGe among them. The channel's gap, which the barrier for electrons subtracts, is unchecked, as are the density, the permittivity and the bonds.", "properties": {}}, "known_limit": "Where our DFT code holds a lanthanide's 4f shell in the core, it uses pslibrary's PAW files with an added f projector. That projector was set by agreement with VASP, so a repeat in VASP isn't wholly independent.", "caveats": ["The learned potential treated Tm as Lu. DFT has Tm with its 4f shell in the core, so the edges leave out any 4f levels.", "By our own rule, a cell is partly crystallised if its cations' strongest Bragg peak is over half a perfect crystal's. Glassy ones have 0.15 to 0.4 of it, and some lie between.", "The hybrid's gaps of these glasses can miss those of real films by about 2 eV either way. Silica's is 9.9 eV against a measured 8.9 (Afanas'ev and Stesmans, 2000)."], "quench_ps": 13.8, "partly_crystallised": false, "density_g_cm3": 6.395, "optical_permittivity_zz": 4.199, "gap_ev": {"r2scan": 3.862, "hse06": 4.803, "dielectric_dependent_pbe0": 5.459, "dielectric_dependent_pbe0_with_vibrations": 5.165}, "cations": {"Tm": {"anions_around": 6.214, "median_bond_angstrom": 2.236}, "Zr": {"anions_around": 5.952, "median_bond_angstrom": 2.12}}, "largest_force_left_ev_angstrom": 0.059, "structure_from_learned_potential": {"lattice_angstrom": [[11.047, 0.0, 0.0], [0.0, 11.047, 0.0], [0.0, 0.0, 11.047]], "sites_fractional": [["Zr", 0.9311, 0.548, 0.8477], ["Tm", 0.9271, 0.3937, 0.4055], ["O", 0.4564, 0.538, 0.0545], ["Tm", 0.0872, 0.0923, 0.0384], ["O", 0.4935, 0.8196, 0.6754], ["N", 0.1568, 0.4822, 0.9895], ["O", 0.8071, 0.2889, 0.2556], ["Tm", 0.3413, 0.1242, 0.8632], ["O", 0.5735, 0.3839, 0.858], ["Zr", 0.7912, 0.8954, 0.1456], ["O", 0.6318, 0.6921, 0.5271], ["O", 0.7176, 0.5558, 0.2434], ["Tm", 0.6789, 0.5108, 0.6286], ["O", 0.9366, 0.6953, 0.9848], ["O", 0.5041, 0.5341, 0.3221], ["O", 0.4271, 0.9463, 0.9034], ["O", 0.894, 0.2126, 0.4777], ["O", 0.6317, 0.3198, 0.6404], ["O", 0.2378, 0.4444, 0.708], ["O", 0.7945, 0.1728, 0.8998], ["Tm", 0.5249, 0.9513, 0.328], ["O", 0.7051, 0.7212, 0.0847], ["Zr", 0.9281, 0.7708, 0.6679], ["O", 0.3452, 0.3251, 0.8782], ["Zr", 0.3113, 0.1673, 0.2332], ["O", 0.9234, 0.9622, 0.0317], ["Zr", 0.284, 0.6099, 0.0454], ["O", 0.1625, 0.0375, 0.2122], ["O", 0.8877, 0.7555, 0.2584], ["Zr", 0.7562, 0.6855, 0.3965], ["Tm", 0.1569, 0.5896, 0.6119], ["Zr", 0.1115, 0.3971, 0.1519], ["Zr", 0.1599, 0.3625, 0.8479], ["Zr", 0.8616, 0.6022, 0.1287], ["N", 0.9918, 0.9199, 0.7868], ["O", 0.01, 0.2642, 0.0741], ["O", 0.4917, 0.5539, 0.6542], ["Zr", 0.4751, 0.3426, 0.0171], ["O", 0.2438, 0.5302, 0.2194], ["O", 0.8226, 0.6027, 0.7167], ["O", 0.1902, 0.9352, 0.9875], ["Zr", 0.0783, 0.793, 0.9207], ["Tm", 0.8194, 0.2902, 0.054], ["Zr", 0.3432, 0.4284, 0.3551], ["N", 0.9857, 0.5039, 0.2329], ["O", 0.6291, 0.2547, 0.3956], ["O", 0.1506, 0.7326, 0.1039], ["Tm", 0.117, 0.6294, 0.3377], ["O", 0.9943, 0.3971, 0.7791], ["O", 0.7737, 0.8332, 0.75], ["O", 0.6333, 0.786, 0.2961], ["O", 0.0866, 0.9936, 0.5176], ["O", 0.6552, 0.0177, 0.1914], ["Zr", 0.6353, 0.2168, 0.7979], ["Zr", 0.7788, 0.1411, 0.3716], ["O", 0.8481, 0.4713, 0.9992], ["N", 0.4412, 0.311, 0.2257], ["O", 0.421, 0.8271, 0.4241], ["O", 0.696, 0.052, 0.7234], ["O", 0.0783, 0.4872, 0.4683], ["O", 0.1753, 0.8275, 0.3331], ["Tm", 0.9899, 0.8903, 0.3907], ["Zr", 0.54, 0.0081, 0.035], ["Zr", 0.3499, 0.8386, 0.7775], ["Zr", 0.6202, 0.3829, 0.2717], ["O", 0.2003, 0.304, 0.2954], ["O", 0.4585, 0.1776, 0.7143], ["O", 0.8704, 0.0014, 0.2861], ["O", 0.2684, 0.719, 0.8915], ["O", 0.7875, 0.5127, 0.4664], ["N", 0.5265, 0.1671, 0.9607], ["O", 0.4057, 0.0003, 0.1721], ["O", 0.3996, 0.7552, 0.1458], ["O", 0.279, 0.7542, 0.6189], ["Zr", 0.8156, 0.982, 0.854], ["Tm", 0.5051, 0.1848, 0.5221], ["Tm", 0.2661, 0.9234, 0.4939], ["Zr", 0.4378, 0.6831, 0.5343], ["O", 0.2663, 0.9889, 0.7053], ["O", 0.2674, 0.1937, 0.0586], ["O", 0.8265, 0.8311, 0.5026], ["O", 0.6434, 0.3603, 0.095], ["N", 0.0516, 0.6735, 0.7719], ["O", 0.394, 0.3425, 0.5067], ["Tm", 0.6602, 0.8929, 0.6107], ["Tm", 0.424, 0.3852, 0.7062], ["O", 0.3752, 0.0755, 0.4085], ["Tm", 0.0861, 0.0588, 0.6938], ["O", 0.295, 0.5875, 0.4547], ["Zr", 0.5574, 0.6571, 0.1718], ["Zr", 0.2487, 0.8785, 0.1641], ["O", 0.6947, 0.9288, 0.9788], ["O", 0.6373, 0.0296, 0.4656], ["O", 0.0313, 0.7237, 0.5098], ["O", 0.1423, 0.1727, 0.8421]]}, "structure_after_r2scan": {"lattice_angstrom": [[11.151, -0.177, -0.075], [-0.177, 11.047, 0.015], [-0.075, 0.015, 11.024]], "sites_fractional": [["Zr", 0.9339, 0.5473, 0.8487], ["Tm", 0.9188, 0.3945, 0.4061], ["O", 0.4557, 0.5413, 0.051], ["Tm", 0.0853, 0.0915, 0.0394], ["O", 0.4954, 0.8161, 0.6792], ["N", 0.1587, 0.4805, 0.992], ["O", 0.8059, 0.2871, 0.2543], ["Tm", 0.3377, 0.1205, 0.8662], ["O", 0.5743, 0.3838, 0.8553], ["Zr", 0.788, 0.8955, 0.1469], ["O", 0.6312, 0.6911, 0.526], ["O", 0.7162, 0.5586, 0.2422], ["Tm", 0.6771, 0.511, 0.6295], ["O", 0.9411, 0.694, 0.9865], ["O", 0.505, 0.536, 0.3197], ["O", 0.4257, 0.9457, 0.9058], ["O", 0.8899, 0.2111, 0.4762], ["O", 0.6306, 0.3179, 0.639], ["O", 0.2375, 0.4427, 0.7084], ["O", 0.7903, 0.1739, 0.8995], ["Tm", 0.5233, 0.9484, 0.3247], ["O", 0.7076, 0.721, 0.082], ["Zr", 0.9279, 0.7712, 0.6685], ["O", 0.3442, 0.3236, 0.8786], ["Zr", 0.312, 0.1677, 0.2327], ["O", 0.9199, 0.963, 0.0321], ["Zr", 0.285, 0.6121, 0.0477], ["O", 0.1626, 0.0352, 0.2124], ["O", 0.8891, 0.7546, 0.2586], ["Zr", 0.7551, 0.6866, 0.3958], ["Tm", 0.1536, 0.588, 0.6163], ["Zr", 0.1092, 0.3984, 0.155], ["Zr", 0.1608, 0.3612, 0.8502], ["Zr", 0.8607, 0.6029, 0.1282], ["N", 0.9902, 0.9216, 0.7871], ["O", 0.0089, 0.2632, 0.0752], ["O", 0.4928, 0.5511, 0.6553], ["Zr", 0.4782, 0.3457, 0.0146], ["O", 0.2435, 0.5323, 0.2215], ["O", 0.8251, 0.6019, 0.7173], ["O", 0.191, 0.9387, 0.9881], ["Zr", 0.0791, 0.7951, 0.921], ["Tm", 0.8182, 0.2905, 0.0551], ["Zr", 0.3461, 0.4303, 0.3536], ["N", 0.9848, 0.504, 0.2317], ["O", 0.6314, 0.2552, 0.3947], ["O", 0.1537, 0.7328, 0.104], ["Tm", 0.1184, 0.6299, 0.3396], ["O", 0.9985, 0.4009, 0.7794], ["O", 0.774, 0.8335, 0.7487], ["O", 0.6381, 0.7896, 0.2926], ["O", 0.0949, 0.9966, 0.5128], ["O", 0.6568, 0.0212, 0.1917], ["Zr", 0.6319, 0.2151, 0.7972], ["Zr", 0.775, 0.1377, 0.3675], ["O", 0.8469, 0.4717, 0.9973], ["N", 0.4425, 0.3147, 0.2221], ["O", 0.4253, 0.8259, 0.4301], ["O", 0.689, 0.0492, 0.7251], ["O", 0.0694, 0.4903, 0.4713], ["O", 0.1786, 0.8278, 0.3341], ["Tm", 0.9929, 0.8915, 0.3881], ["Zr", 0.541, 0.0105, 0.0346], ["Zr", 0.3517, 0.8363, 0.7781], ["Zr", 0.6194, 0.3839, 0.2715], ["O", 0.205, 0.3044, 0.2935], ["O", 0.4546, 0.1767, 0.7139], ["O", 0.8695, 0.0007, 0.2876], ["O", 0.2681, 0.7199, 0.8937], ["O", 0.7818, 0.5128, 0.465], ["N", 0.5251, 0.1691, 0.9601], ["O", 0.4064, 0.0039, 0.1699], ["O", 0.4036, 0.7584, 0.1487], ["O", 0.28, 0.7508, 0.6196], ["Zr", 0.8122, 0.9822, 0.8541], ["Tm", 0.5084, 0.1839, 0.5213], ["Tm", 0.2688, 0.92, 0.4951], ["Zr", 0.4372, 0.6808, 0.5391], ["O", 0.2648, 0.9845, 0.7087], ["O", 0.2681, 0.1898, 0.0584], ["O", 0.8284, 0.8323, 0.5018], ["O", 0.6449, 0.3643, 0.095], ["N", 0.0524, 0.6774, 0.7729], ["O", 0.3961, 0.3387, 0.5032], ["Tm", 0.6607, 0.8897, 0.6077], ["Tm", 0.4206, 0.3814, 0.7049], ["O", 0.378, 0.0715, 0.4057], ["Tm", 0.0888, 0.0581, 0.6906], ["O", 0.2941, 0.5829, 0.4577], ["Zr", 0.5584, 0.6582, 0.1689], ["Zr", 0.2501, 0.8802, 0.1636], ["O", 0.692, 0.9304, 0.9798], ["O", 0.6364, 0.0294, 0.4637], ["O", 0.0327, 0.7277, 0.5122], ["O", 0.141, 0.1716, 0.8431]]}, "run_times": ["r²SCAN and HSE06 on the channel's crystal in our DFT code (8 atoms): 26 s on 16 vCPUs (Intel Xeon).", "melt, quench and vibrations of the glass with PET-MAD, 6 runs (95 atoms): 1,301 to 2,140 s each on 4 vCPUs (AMD EPYC, Intel Xeon).", "r²SCAN relaxation of the glass in our DFT code, 6 runs (95 atoms): 173 to 397 s each on 16 vCPUs (AMD EPYC, Intel Xeon).", "levels of the glass in our DFT code, once with HSE06 and twice with dielectric-dependent PBE0, 6 runs (95 atoms): 188 to 353 s each on 16 vCPUs (AMD EPYC, Intel Xeon).", "melt and quench of the insulator on the channel with PET-MAD, 10 runs (212 atoms): 607 to 1,398 s each on 16 vCPUs (AMD EPYC, Intel Xeon).", "r²SCAN relaxation of the stack in our DFT code, 10 runs (212 atoms): 144 to 315 s each on 16 vCPUs (AMD EPYC, Intel Xeon)."]}